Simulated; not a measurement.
{"material": "amorphous SiO₂/largely crystalline HfO₂ with an oxide layer of Nd", "family": "dipole layers between amorphous silica and largely crystalline hafnia", "design": {"dopant": "Nd", "codopant": null, "share": 50}, "added_cations_1e14_per_cm2": {"Nd": 7.26}, "method": "Learned potentials made this structure. NEP89 quenched the two films, and PET-MAD relaxed them, and then, with every mass set to 25 u, melted the middle of the stack at 5000 K, held it at 3200 K for 4.5 ps, cooled it to 1400 K in 9 ps and then to 100 K, and relaxed it. r²SCAN in our DFT code at 500 eV (PAW, Γ point, dipole correction) then relaxed it for up to 12 steps, towards 0.12 eV/Å. Atoms tagged 0 stayed where the potentials put them, and those tagged 2 moved as one body. The undoped stacks' and crystalline oxides' values were calculated beforehand in our DFT code, with the same PAW files. A threshold shift is the vacuum step of a blank, which is the same stack with a layer of HfO₂, less this stack's. The learned potential is poor for open 4f shells, so it melted La in place of Nd, and only the DFT relaxation tells the two apart. There Nd is trivalent, with its 4f electrons held in the core, so their levels are left out of the gap.", "check_against_measurements": "This method missed its check: for six elements, differences between mean shifts were 0.32 V off, where 0.25 was allowed and predicting no change gives 0.44. That supports a large change's direction, and not its size. The other quantities are unchecked. No measured shift was compared for Nd.", "limits": "There is no silicon channel, gate metal or fixed charge, and the layer was put at the interface by hand. The potentials have no explicit long-range electrostatics. PET-MAD's energies favour large dipoles more than r²SCAN's do, so it probably exaggerates differences between layers. The slab's free faces can set its gap. The melt's height is fixed by an assumed volume for each oxide, which the added thickness mostly repeats.", "note": "This is one small glass. Its step scatters from glass to glass by 0.6 to 1.2 V, depending on the layer, so only the mean of many is a prediction. A state's shares are as our DFT code divides it among the atoms, and another division would give other shares.", "caution": "Some of these results are doubtful; see the notes after them.", "zero_of_the_shifts": "The blank only adds HfO₂ to HfO₂, which should shift nothing, yet its vacuum step lies 0.26 ± 0.05 V from that of the stack with no layer, for an unknown cause. So the zero of these shifts is unsure by about that much, and those from the blank were mostly more negative than the measured ones.", "threshold_shift_of_all_cells_V": {"mean": -0.508, "standard_error": 0.069, "cells": 127, "mean_from_the_stack_with_no_layer": -0.242}, "r2SCAN": {"vacuum_step_hafnia_less_silica_eV": -0.783, "slab_gap_eV": 4.29, "highest_filled_state_shares": {"Si": 0.0, "O": 0.95, "Hf": 0.05, "Nd": 0.0}, "lowest_empty_state_shares": {"Si": 0.03, "O": 0.58, "Hf": 0.08, "Nd": 0.31}, "threshold_shift_V": -1.238, "largest_force_left_eV_per_angstrom": 0.688, "dopants": {"Nd": {"effective_coordination_number": 5.08, "oxygen_bond_angstrom": 2.35, "share_of_its_oxygens_on_Si": 0.5, "share_of_its_oxygens_on_Hf": 0.53}}, "Si_O_Si_bridges": 42, "oxygens_on_one_Si": 12, "O_O_bonds": 0}, "structure_from_the_learned_potentials": {"cell_angstrom": [10.5, 10.5, 29.0], "elements": "Si O O Si O O Si O O O O O O O O O O O Si Si O Si O O O O Si Si O O Si O O Si Si O Si O Si Si O O O O Si Si O O O O O O O Si Si O O O Si Si Si O O Si O O O Si O O O Si O Hf Hf O Hf O O O Hf O O Hf O O O O O O Hf Hf Hf O O O O Hf O Hf Hf O O Hf Hf O O Hf O Hf Hf O Hf O Hf O Hf O O O O O Hf O O Hf O O O Hf O O O O O O O O O O O Hf O Hf O O Nd Nd O O Nd O O O O Nd Nd Nd O O O Nd Nd O", "tags": "11011001011100100110111101100100010001010000011110010010001101101000101011122212211221222112121122221112122112222112111122112212112121122122111211111111111111111111", "positions_angstrom": [[4.096, 0.073, 11.295], [3.328, 6.685, 9.604], [6.627, 9.704, 5.201], [2.018, 0.62, 13.392], [5.847, 6.009, 18.018], [6.718, 4.893, 7.395], [4.509, 2.993, 8.108], [5.882, 2.878, 8.94], [7.6, 8.615, 7.493], [2.915, 10.258, 12.343], [6.473, 6.086, 12.12], [6.844, 9.876, 9.843], [5.556, 5.339, 5.058], [1.045, 4.351, 5.719], [3.953, 9.974, 9.778], [8.348, 3.036, 8.059], [1.243, 9.675, 5.332], [7.409, 4.481, 10.101], [10.171, 5.773, 10.407], [0.204, 8.68, 6.109], [5.386, 9.907, 11.988], [6.931, 9.93, 11.492], [4.21, 1.72, 11.273], [1.322, 8.428, 10.101], [4.457, 6.346, 7.178], [0.524, 0.019, 13.276], [2.27, 7.224, 10.695], [7.862, 9.688, 6.278], [9.864, 2.401, 6.022], [10.167, 4.203, 10.15], [4.021, 10.445, 8.218], [7.293, 3.114, 5.61], [2.915, 6.08, 5.085], [0.637, 2.958, 9.653], [3.371, 5.82, 8.24], [4.822, 3.277, 6.529], [7.117, 3.914, 8.639], [9.204, 9.031, 9.671], [1.555, 5.878, 5.974], [7.541, 6.993, 11.348], [3.652, 4.265, 8.658], [3.831, 10.454, 5.098], [1.917, 5.953, 7.556], [3.85, 1.557, 8.307], [6.113, 4.17, 6.057], [3.056, 2.877, 11.642], [7.236, 7.286, 9.766], [9.088, 6.366, 11.495], [7.601, 8.516, 12.029], [1.891, 1.73, 5.951], [5.171, 9.845, 7.236], [9.841, 5.487, 14.532], [8.015, 0.734, 6.767], [0.844, 2.901, 6.455], [9.314, 3.975, 14.798], [9.223, 9.119, 5.6], [2.683, 10.059, 7.382], [0.941, 3.118, 8.069], [0.028, 8.285, 9.134], [7.692, 8.705, 9.11], [2.395, 0.167, 5.896], [1.115, 6.095, 11.134], [0.154, 3.03, 15.051], [8.362, 2.306, 6.588], [2.062, 3.166, 10.417], [4.749, 7.971, 5.179], [0.517, 7.113, 5.717], [4.431, 6.442, 5.564], [10.134, 6.69, 9.071], [0.293, 8.938, 7.716], [10.435, 1.653, 10.225], [5.069, 9.499, 5.637], [0.447, 7.572, 15.731], [6.276, 2.275, 19.719], [7.78, 0.069, 16.87], [3.672, 9.125, 22.122], [4.789, 7.377, 22.411], [6.154, 0.374, 23.884], [3.176, 7.801, 16.563], [3.67, 5.63, 22.123], [4.787, 0.376, 22.409], [7.573, 8.75, 16.263], [5.069, 2.291, 18.031], [7.453, 9.119, 23.512], [3.672, 2.128, 22.121], [7.466, 3.917, 19.964], [8.922, 5.623, 22.123], [6.198, 2.12, 21.925], [8.597, 0.37, 23.934], [10.188, 7.278, 20.35], [1.357, 8.338, 17.288], [2.204, 9.124, 23.516], [0.896, 5.703, 19.723], [3.348, 3.878, 23.935], [3.425, 5.096, 17.63], [4.881, 3.732, 20.182], [8.597, 3.868, 23.933], [4.787, 3.878, 22.409], [8.602, 7.372, 23.94], [7.449, 2.119, 23.51], [0.76, 1.416, 16.315], [2.276, 5.856, 14.157], [8.492, 4.095, 16.237], [2.201, 2.126, 23.511], [4.101, 7.01, 18.179], [0.905, 3.876, 23.885], [8.924, 9.119, 22.122], [9.269, 9.008, 19.761], [4.985, 7.293, 20.19], [10.041, 7.371, 22.414], [10.037, 3.871, 22.41], [0.952, 9.114, 21.932], [7.452, 5.62, 23.512], [8.41, 3.326, 13.614], [6.015, 9.136, 19.785], [3.353, 7.378, 23.942], [3.445, 3.357, 18.677], [2.628, 1.522, 19.206], [7.641, 10.093, 18.913], [5.311, 0.466, 20.267], [6.2, 9.118, 21.928], [6.16, 7.372, 23.885], [6.77, 5.874, 19.781], [2.019, 4.001, 19.9], [6.155, 3.874, 23.883], [2.201, 5.626, 23.515], [10.171, 0.343, 20.249], [0.948, 2.12, 21.927], [10.1, 3.827, 20.22], [0.876, 2.04, 19.841], [6.199, 5.621, 21.927], [9.918, 8.538, 18.0], [0.95, 5.62, 21.929], [9.454, 0.644, 16.017], [6.18, 0.906, 16.014], [3.348, 0.377, 23.934], [8.921, 2.119, 22.119], [2.41, 0.681, 14.95], [0.91, 7.371, 23.89], [0.906, 0.376, 23.885], [7.581, 7.778, 19.987], [8.98, 3.8, 18.471], [2.101, 7.178, 18.91], [10.038, 0.37, 22.41], [5.6, 4.311, 14.249], [7.608, 0.793, 11.989], [4.384, 6.119, 13.385], [9.703, 1.598, 12.342], [7.664, 2.224, 18.111], [8.362, 5.72, 18.533], [1.687, 4.788, 16.051], [0.026, 2.349, 18.007], [1.59, 10.287, 17.28], [0.229, 5.222, 17.894], [3.965, 4.144, 12.029], [6.436, 3.621, 12.025], [8.722, 6.887, 16.578], [3.944, 0.362, 17.012], [2.935, 7.551, 12.094], [2.081, 2.182, 12.788], [4.868, 9.008, 18.169], [6.248, 3.242, 16.115], [0.698, 7.246, 13.479], [2.516, 2.657, 16.802]]}, "structure_after_r2SCAN": {"cell_angstrom": [10.5, 10.5, 29.0], "elements": "Si O O Si O O Si O O O O O O O O O O O Si Si O Si O O O O Si Si O O Si O O Si Si O Si O Si Si O O O O Si Si O O O O O O O Si Si O O O Si Si Si O O Si O O O Si O O O Si O Hf Hf O Hf O O O Hf O O Hf O O O O O O Hf Hf Hf O O O O Hf O Hf Hf O O Hf Hf O O Hf O Hf Hf O Hf O Hf O Hf O O O O O Hf O O Hf O O O Hf O O O O O O O O O O O Hf O Hf O O Nd Nd O O Nd O O O O Nd Nd Nd O O O Nd Nd O", "tags": "11011001011100100110111101100100010001010000011110010010001101101000101011122212211221222112121122221112122112222112111122112212112121122122111211111111111111111111", "positions_angstrom": [[4.083, 0.134, 11.247], [3.33, 6.721, 9.582], [6.627, 9.704, 5.201], [2.347, 0.797, 13.434], [5.389, 5.674, 17.703], [6.718, 4.893, 7.395], [4.509, 2.993, 8.108], [5.88, 2.888, 8.956], [7.6, 8.615, 7.493], [2.74, 10.403, 12.116], [6.388, 6.009, 12.085], [6.815, 9.845, 9.871], [5.556, 5.339, 5.058], [1.045, 4.351, 5.719], [3.964, 9.969, 9.76], [8.348, 3.036, 8.059], [1.243, 9.675, 5.332], [7.416, 4.561, 10.051], [10.096, 5.723, 10.29], [0.204, 8.68, 6.109], [5.342, 9.966, 11.988], [6.9, 9.848, 11.528], [4.274, 1.791, 11.201], [1.263, 8.389, 10.099], [4.457, 6.346, 7.178], [0.802, 0.457, 13.779], [2.231, 7.188, 10.666], [7.862, 9.688, 6.278], [9.864, 2.401, 6.022], [10.106, 4.157, 10.067], [4.021, 10.445, 8.218], [7.293, 3.114, 5.61], [2.915, 6.08, 5.085], [0.602, 2.914, 9.654], [3.371, 5.82, 8.24], [4.822, 3.277, 6.529], [7.117, 3.914, 8.639], [9.171, 8.995, 9.669], [1.555, 5.878, 5.974], [7.468, 6.898, 11.309], [3.652, 4.265, 8.658], [3.831, 10.454, 5.098], [1.917, 5.953, 7.556], [3.85, 1.557, 8.307], [6.113, 4.17, 6.057], [3.103, 2.954, 11.561], [7.19, 7.25, 9.73], [9.066, 6.34, 11.432], [7.503, 8.399, 12.016], [1.891, 1.73, 5.951], [5.171, 9.845, 7.236], [9.588, 5.308, 14.262], [8.015, 0.734, 6.767], [0.844, 2.901, 6.455], [8.992, 3.818, 14.468], [9.223, 9.119, 5.6], [2.683, 10.059, 7.382], [0.941, 3.118, 8.069], [-0.017, 8.254, 9.111], [7.652, 8.683, 9.117], [2.395, 0.167, 5.896], [1.074, 6.014, 10.974], [-0.202, 2.839, 14.686], [8.362, 2.306, 6.588], [2.027, 3.145, 10.404], [4.749, 7.971, 5.179], [0.517, 7.113, 5.717], [4.431, 6.442, 5.564], [10.063, 6.67, 8.977], [0.293, 8.938, 7.716], [10.443, 1.612, 10.277], [5.069, 9.499, 5.637], [0.197, 7.295, 15.419], [5.868, 2.106, 19.335], [7.523, -0.501, 16.423], [3.278, 8.913, 21.728], [4.395, 7.165, 22.017], [5.76, 0.162, 23.489], [2.857, 7.566, 16.19], [3.276, 5.418, 21.728], [4.393, 0.164, 22.014], [7.293, 8.251, 15.657], [4.676, 2.13, 17.591], [7.058, 8.907, 23.117], [3.278, 1.916, 21.726], [7.082, 3.726, 19.665], [8.528, 5.411, 21.728], [5.804, 1.908, 21.53], [8.202, 0.158, 23.539], [9.828, 7.05, 19.938], [1.079, 8.159, 16.91], [1.81, 8.912, 23.121], [0.555, 5.505, 19.339], [2.954, 3.666, 23.54], [2.923, 4.902, 17.297], [4.454, 3.506, 19.785], [8.202, 3.656, 23.538], [4.392, 3.667, 22.014], [8.207, 7.16, 23.545], [7.055, 1.907, 23.115], [0.332, 1.206, 15.989], [2.128, 5.504, 13.914], [8.114, 3.904, 15.852], [1.807, 1.914, 23.116], [3.747, 6.767, 17.835], [0.511, 3.664, 23.49], [8.529, 8.907, 21.728], [8.921, 8.783, 19.365], [4.605, 7.092, 19.821], [9.646, 7.159, 22.02], [9.642, 3.659, 22.015], [0.558, 8.903, 21.537], [7.058, 5.408, 23.117], [8.218, 3.176, 13.209], [5.674, 8.917, 19.4], [2.959, 7.166, 23.547], [3.032, 3.143, 18.245], [2.219, 1.285, 18.757], [7.306, 9.805, 18.479], [4.947, 0.26, 19.806], [5.806, 8.906, 21.533], [5.766, 7.16, 23.491], [6.394, 5.668, 19.413], [1.627, 3.751, 19.515], [5.761, 3.662, 23.489], [1.807, 5.415, 23.12], [9.79, 0.126, 19.86], [0.554, 1.908, 21.532], [9.722, 3.62, 19.849], [0.491, 1.834, 19.465], [5.805, 5.41, 21.532], [9.586, 8.415, 17.566], [0.555, 5.408, 21.535], [9.051, 0.42, 15.575], [5.943, 0.437, 15.8], [2.953, 0.166, 23.539], [8.527, 1.907, 21.725], [3.314, 0.62, 14.659], [0.516, 7.159, 23.496], [0.512, 0.164, 23.49], [7.223, 7.56, 19.636], [8.568, 3.606, 18.151], [1.745, 7.013, 18.563], [9.643, 0.158, 22.015], [5.472, 4.071, 14.012], [7.701, 0.6, 12.073], [4.286, 5.899, 13.369], [9.707, 1.486, 12.393], [7.256, 2.089, 17.782], [7.951, 5.512, 18.144], [1.288, 4.53, 15.729], [-0.433, 2.123, 17.665], [1.366, 10.086, 16.667], [-0.16, 5.051, 17.519], [3.981, 4.278, 11.751], [6.303, 3.6, 11.832], [8.583, 6.543, 16.211], [3.68, 0.134, 16.767], [2.805, 7.467, 12.115], [2.316, 2.367, 12.866], [4.597, 8.716, 17.761], [6.029, 2.715, 15.747], [0.61, 6.909, 13.255], [2.022, 2.463, 16.403]]}, "notes_on_the_results": {"known_limit": "Where our DFT code holds a lanthanide's 4f shell in the core, it uses pslibrary's PAW files with an added f projector. That projector was set by agreement with VASP, so a repeat in VASP isn't wholly independent. "}, "run_times": ["melt and quench of 2 cells with the learned potential PET-MAD, 64 runs (164 atoms): 2,869 to 5,592 s each on 4 vCPUs (AMD EPYC, Intel Xeon).", "r²SCAN relaxation in our DFT code, 127 runs (164 atoms): 146 to 1,504 s each on 16 vCPUs (AMD EPYC, Intel Xeon).", "HSE06 single point in our DFT code, 4 runs (164 atoms): 504 to 680 s each on 16 vCPUs (AMD EPYC, Intel Xeon)."]}